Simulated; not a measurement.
{"material": "amorphous Zn₆₇W₂₀Ge₁₃ oxide", "nominal_atomic_percent": {"Ge": 5.14, "O": 60.47, "W": 7.91, "Zn": 26.48}, "how_its_cells_were_made": "The learned potential PET-MAD-S 1.6 cooled 6 melts of about 100 atoms (starting temperature 2500 to 4200 K) at 55 to 93 K/ps, with its pressure corrected to DFT's, to 45% of their starting temperature, and then to 300 K in a few ps. VASP, in r²SCAN+rVV10 without spin, then relaxed each glass's atoms and volume at 0 K. Springs kept the hot anions from pairing. So fast a quench leaves more disorder than a real glass has, and the composition may really crystallise or unmix.", "cells": 6, "density": {"method": "The volume that VASP's r²SCAN+rVV10 gave after the learned potential's quench.", "known_error": "It was 4% from the measured density (root mean square) in 45 oxide glasses and dense films.", "g_per_cm3": 5.78}, "thermal_conductivity": {"method": "Calculated by the harmonic theory of Allen and Feldman, in r²SCAN+rVV10 without spin, by our plane-wave PAW DFT code. That relaxed each cell's atoms again at its volume, to 0.003 eV/Å, and found its force constants by perturbation theory, at 500 eV and Γ. They were interpolated to 4×4×4 wavevectors, with the long-ranged forces of the Born charges. A mode's diffusivity sums its couplings to the others by the heat flux, and we gave that sum's delta function a Gaussian's standard deviation of 0.95 to 0.99 meV, which is four spacings of the lower half of the modes. The modes have Bose–Einstein statistics, and the structure is frozen at every temperature. Anharmonicity, the long free paths of sound waves, any electrons' heat and a film's interfaces are left out.", "known_error": "It usually reads low, and it failed its check on films. For about 55 bulk oxide glasses at room temperature, it gave a median 0.8 of the measured value, and 0.65 to 1.1 for eight in ten. About a quarter of those were measured as diffusivities, which we multiplied by our own heat capacities. For 19 oxide and nitride films the median was 0.8 too, but that range was 0.5 to 1.6, and it predicted the changes between one laboratory's films no better than assuming none. In–Zn and In–Ga–Zn oxides read 0.45 to 0.75, and no oxide of Hf or Zr could be checked. Other temperatures are nearly unchecked, and the cold values can be much lower still, as Si₃N₄'s was at 100 K.", "numerical_tests": "In tests on three to fourteen oxide cells each, other k-points, a higher cutoff or HSE06 moved the value at 300 K by under 2%. Twice the atoms moved Al₂O₃'s by 2%, and SiO₂'s by −1 ± 8%. VASP's force constants, with our own sum, agreed within 3% in two cells.", "at_300_k_w_per_m_k": 0.614, "its_standard_error_over_the_cells": 0.02, "by_cell_at_300_k_w_per_m_k": {"1": 0.636, "2": 0.656, "3": 0.646, "4": 0.58, "5": 0.535, "6": 0.633}, "thermal_diffusivity_at_300_k_mm2_per_s": 0.252, "by_temperature_w_per_m_k": {"100 K": 0.379, "150 K": 0.478, "200 K": 0.54, "250 K": 0.584, "300 K": 0.614, "400 K": 0.653, "500 K": 0.676, "600 K": 0.689}}, "minimum_thermal_conductivity": {"method": "Cahill and Pohl's formula, for comparison, with the speeds of sound from Voigt's averages of VASP's r²SCAN+rVV10 elastic constants. For those a learned potential proposed how the ions follow a strain.", "known_error": "For about 75 oxides and nitrides, the value at 300 K was a median 1.0 times the measured one, and 0.7 to 1.6 for eight in ten. Such cells' Young's moduli average about a fifth under the measured ones, so the speeds are probably a tenth low.", "longitudinal_and_transverse_speeds_km_per_s": [4.15, 2.13], "at_300_k_w_per_m_k": 0.78, "at_high_temperature_w_per_m_k": 0.85}, "thermodynamics": {"method": "Our harmonic sums over the same r²SCAN+rVV10 modes of our DFT code, at constant volume.", "known_error": "They weren't checked against measurements. They leave out anharmonicity, expansion, the glass transition and the configurational entropy.", "heat_capacity_j_per_g_k": {"100 K": 0.203, "150 K": 0.283, "200 K": 0.343, "250 K": 0.387, "300 K": 0.421, "400 K": 0.465, "500 K": 0.491, "600 K": 0.507}, "vibrational_entropy_at_300_k_j_per_k_and_mole_of_atoms": 22.5, "zero_point_energy_mev_per_atom": 66.3}, "vibrations": {"method": "Our sums over the same harmonic r²SCAN+rVV10 modes and Allen–Feldman diffusivities of our DFT code, with the cells pooled. A participation ratio is 1 where all atoms share a mode's energy equally.", "known_error": "They weren't checked against measurements. In four cells of various glasses, VASP's wavenumbers agreed within about 5 cm⁻¹ (root mean square). So small a cell describes the lowest band poorly, and overstates a localised mode's participation ratio.", "columns": ["per cent of the modes", "their mean diffusivity in mm²/s", "per cent of the conductivity at 300 K", "their mean participation ratio at Γ", "per cent of the infrared intensity at Γ, by the Born charges of every cell"], "by_wavenumber_per_cm": {"0 to 100": [13.8, 0.415, 29.5, 0.29, 1.4], "100 to 200": [21.5, 0.309, 33.0, 0.37, 6.1], "200 to 300": [15.8, 0.223, 16.3, 0.38, 8.5], "300 to 400": [12.3, 0.17, 8.7, 0.28, 12.6], "400 to 500": [10.3, 0.139, 5.2, 0.17, 14.7], "500 to 600": [7.2, 0.114, 2.5, 0.11, 11.4], "600 to 700": [4.7, 0.111, 1.3, 0.08, 12.8], "700 to 800": [6.5, 0.169, 2.1, 0.1, 19.5], "800 to 900": [5.2, 0.146, 1.2, 0.1, 10.2], "900 to 1000": [2.6, 0.036, 0.1, 0.05, 2.7], "1000 to 1100": [0.1, 0.001, 0.0, 0.01, 0.1]}}, "dielectric_response": {"method": "Perturbation theory in r²SCAN+rVV10 by our DFT code, on a shifted 2×2×2 mesh, with the ions' part from the harmonic modes at Γ. One soft mode can dominate that part in a cell, so these are medians over every cell.", "known_error": "These weren't themselves checked against measurements. In 356 oxide cells both constants were a median 2% above those of a method in VASP, whose static constant erred by about 25% against measured oxides. That one was 1.6 to 1.8 times too high for five of nine films with much La or Zr, and only 0.4 to 0.6 of the four highest measured constants, those of Nb₂O₅, SrTa₂O₆, LaLuO₃ and a bismuth borate.", "electronic_dielectric_constant": 3.81, "static_dielectric_constant": 14.0, "mean_born_charges_e": {"Ge": 3.4, "O": -1.95, "W": 5.27, "Zn": 2.23}}, "run_times": ["r²SCAN+rVV10 relaxation, perturbation theory with a field and Allen–Feldman sums in our DFT code, 6 runs (98 to 101 atoms): 580 to 770 s each on 16 vCPUs (AMD EPYC)."]}